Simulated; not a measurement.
{"formula": "LiAgBr4", "space_group": "C2/c", "property": "spin–orbit splittings at the band edges", "method": {"name": "r²SCAN with spin–orbit coupling", "program": "dft", "known_error": "In our tests on 11 semiconductors with no atom heavier than tellurium, r²SCAN's split-off energies were typically 5% under the measured ones (in Carrier and Wei, arXiv:cond-mat/0403409), while its gaps are usually too narrow, and its spin splittings have had only one test against measurement (Sakano et al., arXiv:1205.3005)."}, "notes": ["The bands, and so the gap, were made self-consistent with spin–orbit coupling, with no atom moved.", "The crystal has an inversion, which with time reversal keeps every level twofold, so no band's spins are split.", "Coordinates of k are in the reciprocal axes of the conventional cell."], "caution": "The crystal's structure or ground state is in some doubt; see the notes after the results.", "structure": {"cell": {"a": 7.385, "b": 13.808, "c": 7.185, "beta": 119.94}, "sites": [["Li", "4e", 0, 0.1804, 0.25], ["Ag", "4e", 0, 0.6831, 0.25], ["Br", "8f", 0.2257, 0.1889, 0.7251], ["Br", "8f", 0.2353, 0.4423, 0.7437]], "relaxed_in": "r²SCAN+rVV10", "starting_structure": "a calculated one from the Alexandria database"}, "values": {"r²SCAN_gap_without_the_coupling_eV": 0.6, "r²SCAN_gap_with_the_coupling_eV": 0.51, "valence_top_at": "zone-boundary point k = (0, 1, 0)", "conduction_bottom_at": "near k = (0.33, 0.01, 0.14)", "valence_spin_splitting_meV": 0, "valence_spin_splitting_coefficient_α_eV_Å": 0, "conduction_spin_splitting_meV": 0, "conduction_spin_splitting_coefficient_α_eV_Å": 0}, "ground_state": {"method": "r²SCAN+rVV10", "program": "dft", "energy_above_hull_meV_per_atom": 45, "magnetic_order": "none"}, "notes_on_the_results": {"notes": ["Without the coupling, neither edge is a threefold level that lies clear of the other bands, so no split-off energy is given.", "The remaining notes are on the crystal's structure and ground state.", "At its size, the gap in r²SCAN+rVV10 is typically 20 to 40% too narrow, by our tests, and can be under half the real one."]}, "run_times": {"this_property": ["r²SCAN single point, 2 runs (12 atoms): 8 s (36 k-points) and 20 s (120 k-points) on 4 vCPUs (Intel Xeon).", "r²SCAN single point with band energies, 2 runs (12 atoms, 90 k-points): 11 s (bands at 48 k-points) and 42 s (bands at 111 k-points) on 16 vCPUs (Intel Xeon).", "r²SCAN single point with band energies (12 atoms, 90 k-points, bands at 15 k-points): 15 s on 4 vCPUs (Intel Xeon).", "r²SCAN+SOC single point with band energies (12 atoms, 45 k-points, with a search for the band edges over many further k-points): 13 s on 16 vCPUs (Intel Xeon).", "Together these used 20 vCPU-minutes."]}}